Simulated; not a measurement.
{"material": "amorphous In₆₆Sn₂₃Al₁₁ oxide", "nominal_atomic_percent": {"Al": 4.21, "In": 25.24, "O": 61.76, "Sn": 8.8}, "how_its_cells_were_made": "The learned potential PET-MAD-S 1.6 cooled 6 melts of about 102 atoms (starting temperature 3400 to 4200 K) at 74 to 93 K/ps, with its pressure corrected to DFT's, to 45% of their starting temperature, and then to 300 K in a few ps. VASP, in r²SCAN+rVV10 without spin, then relaxed each glass's atoms and volume at 0 K. Springs kept the hot anions from pairing. So fast a quench leaves more disorder than a real glass has, and the composition may really crystallise or unmix.", "cell": "Number 5 of 6. One cell's values scatter about the glass's.", "atoms_in_the_cell": {"Al": 4, "In": 26, "O": 63, "Sn": 9}, "structure": {"method": "A learned potential's quench, last relaxed in r²SCAN+rVV10 by our DFT code.", "cubic_cell_side_angstrom": 10.971, "positions_angstrom": {"Al": [[4.19, 5.41, 8.59], [10.75, 1.59, 10.63], [0.17, 9.16, 2.74], [0.96, 7.21, 5.29]], "In": [[2.27, 7.85, 7.91], [10.55, 9.67, 10.67], [8.1, 9.99, 4.37], [9.34, 4.55, 10.85], [10.09, 8.22, 7.63], [10.8, 4.63, 2.84], [8.23, 2.83, 8.49], [6.99, 2.17, 5.53], [6.83, 5.68, 3.48], [1.12, 6.74, 10.91], [4.83, 10.37, 6.32], [7.7, 0.5, 0.43], [4.55, 6.49, 0.71], [1.25, 1.13, 2.51], [2.54, 2.48, 5.52], [4.19, 5.34, 5.83], [4.56, 0.18, 3.32], [2.94, 9.69, 0.74], [0.99, 4.18, 8.5], [1.56, 10.27, 5.12], [3.66, 7.78, 3.94], [10.31, 2.19, 6.03], [1.9, 0.63, 8.29], [7.64, 7.75, 9.72], [4.87, 2.3, 8.06], [5.03, 9.91, 9.35]], "O": [[5.02, 2.22, 10.14], [4.31, 9.02, 2.25], [8.25, 6.93, 7.83], [5.42, 6.65, 4.82], [5.16, 6.48, 7.53], [1.04, 10.07, 1.38], [0.66, 8.26, 9.32], [10.77, 7.95, 1.23], [0.04, 5.36, 9.89], [7.49, 3.95, 10.1], [9.11, 9.33, 9.13], [8.9, 5.61, 2.58], [3.62, 9.65, 4.81], [6.63, 10.53, 2.82], [7.01, 2.25, 1.41], [0.3, 0.31, 9.5], [5.78, 10.61, 0.19], [5.91, 0.35, 7.86], [5.43, 0.97, 5.02], [9.51, 3.92, 7.19], [8.44, 1.17, 4.17], [3.18, 0.01, 9.99], [3.39, 0.66, 1.63], [0.82, 0.79, 6.43], [1.36, 8.31, 3.82], [0.95, 8.73, 6.44], [8.65, 6.52, 0.02], [3.89, 3.38, 1.24], [3.46, 1.17, 6.97], [3.71, 3.89, 4.44], [9.73, 3.25, 1.57], [2.64, 0.94, 4.14], [2.5, 5.96, 8.72], [6.06, 5.18, 1.56], [2.67, 6.8, 5.68], [3.9, 4.08, 7.44], [3.71, 6.17, 2.63], [3.63, 9.38, 7.86], [6.96, 7.6, 2.59], [10.13, 2.89, 9.63], [6.6, 8.94, 8.28], [10.93, 6.5, 6.79], [6.54, 3.23, 7.24], [4.78, 5.06, 10.16], [8.93, 9.62, 6.39], [9.75, 0.53, 0.69], [8.14, 9.13, 0.65], [9.45, 8.77, 3.29], [0.04, 5.97, 4.41], [6.44, 9.11, 5.54], [0.12, 10.77, 3.67], [6.93, 3.62, 3.98], [1.35, 3.17, 3.34], [2.32, 2.59, 9.2], [1.37, 5.27, 1.54], [1.21, 2.02, 0.64], [7.98, 0.92, 9.41], [5.73, 7.95, 10.77], [7.95, 6.22, 5.29], [2.95, 7.72, 0.04], [9.67, 3.55, 4.47], [8.54, 1.34, 6.86], [1.05, 3.53, 6.52]], "Sn": [[3.15, 1.91, 10.96], [2.85, 4.35, 2.63], [9.64, 5.3, 5.78], [6.73, 7.38, 6.54], [8.34, 2.72, 2.9], [8.85, 7.46, 1.81], [6.22, 9.09, 1.48], [5.9, 3.66, 0.31], [7.94, 10.58, 7.89]]}}, "density": {"method": "The volume that VASP's r²SCAN+rVV10 gave after the learned potential's quench.", "known_error": "It was 4% from the measured density (root mean square) in 45 oxide glasses and dense films.", "g_per_cm3": 6.5}, "thermal_conductivity": {"method": "Calculated by the harmonic theory of Allen and Feldman, in r²SCAN+rVV10 without spin, by our plane-wave PAW DFT code. That relaxed the cell's atoms again at its volume, to 0.003 eV/Å, and found its force constants by perturbation theory, at 500 eV and Γ. They were interpolated to 4×4×4 wavevectors, with the long-ranged forces of the Born charges. A mode's diffusivity sums its couplings to the others by the heat flux, and we gave that sum's delta function a Gaussian's standard deviation of 1.1 meV, which is four spacings of the lower half of the modes. The modes have Bose–Einstein statistics, and the structure is frozen at every temperature. Anharmonicity, the long free paths of sound waves, any electrons' heat and a film's interfaces are left out.", "known_error": "It usually reads low, and it failed its check on films. For about 55 bulk oxide glasses at room temperature, it gave a median 0.8 of the measured value, and 0.65 to 1.1 for eight in ten. About a quarter of those were measured as diffusivities, which we multiplied by our own heat capacities. For 19 oxide and nitride films the median was 0.8 too, but that range was 0.5 to 1.6, and it predicted the changes between one laboratory's films no better than assuming none. In–Zn and In–Ga–Zn oxides read 0.45 to 0.75, and no oxide of Hf or Zr could be checked. Other temperatures are nearly unchecked, and the cold values can be much lower still, as Si₃N₄'s was at 100 K.", "at_300_k_w_per_m_k": 0.781, "along_x_y_and_z_at_300_k_w_per_m_k": [0.738, 0.747, 0.858], "by_temperature_w_per_m_k": {"100 K": 0.43, "150 K": 0.568, "200 K": 0.665, "250 K": 0.734, "300 K": 0.781, "400 K": 0.839, "500 K": 0.87, "600 K": 0.888}}, "dielectric_response": {"method": "Perturbation theory in r²SCAN+rVV10 by our DFT code, on a shifted 2×2×2 mesh, with the ions' part from the harmonic modes at Γ. One soft mode can dominate that part in a cell.", "known_error": "These weren't themselves checked against measurements. In 356 oxide cells both constants were a median 2% above those of a method in VASP, whose static constant erred by about 25% against measured oxides. That one was 1.6 to 1.8 times too high for five of nine films with much La or Zr, and only 0.4 to 0.6 of the four highest measured constants, those of Nb₂O₅, SrTa₂O₆, LaLuO₃ and a bismuth borate.", "electronic_dielectric_constant": 4.25, "static_dielectric_constant": 15.1, "mean_born_charges_e": {"Al": 2.82, "In": 3.28, "O": -2.1, "Sn": 3.95}}, "run_times": ["r²SCAN+rVV10 relaxation, perturbation theory with a field and Allen–Feldman sums in our DFT code (102 atoms): 709 s on 16 vCPUs (AMD EPYC)."]}